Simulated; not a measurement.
{"formula": "Tl4S3", "space_group": "P2_1/c", "property": "electric field gradients and quadrupole couplings", "method": {"name": "r²SCAN+rVV10", "program": "dft", "known_error": "In our tests on 74 crystals, 83 quadrupole couplings of various elements lay typically 10% from the measured ones, and within 25% four times in five, though small ones can be far off."}, "notes": ["The gradients are for atoms at rest. Vzz is the tensor's principal value of largest size. A coupling is the size of eQVzz/h, for the isotope's tabulated quadrupole moment Q (Stone, IAEA, INDC(NDS)-0833, 2021). A site's number counts its element's sites in the structure's order.", "Spin–orbit coupling is left out, which can move the gradients at and beside Tl. In our tests it moved some heavy elements' by next to nothing, and Bi's in Bi₂Se₃ by over half.", "We haven't compared a gradient at Tl1, Tl2, Tl3 and Tl4 with measurement, so the known error doesn't cover it.", "The remaining notes are on the crystal's structure and ground state.", "Without spin–orbit coupling, a narrow gap in r²SCAN+rVV10 of a compound of Sb, Te, Hg or Tl can be too wide as well as too narrow."], "caution": "Some of these results are doubtful; see the notes after them.", "values": {"sites": {"Tl1": {"Vzz_1e21_V_per_m2": -14.1, "asymmetry": 0.46}, "Tl2": {"Vzz_1e21_V_per_m2": 9.57, "asymmetry": 0.95}, "Tl3": {"Vzz_1e21_V_per_m2": -12.1, "asymmetry": 0.95}, "Tl4": {"Vzz_1e21_V_per_m2": 7.81, "asymmetry": 0.74}, "S1": {"Vzz_1e21_V_per_m2": -10.5, "asymmetry": 0.58, "Vzz_axis": "at 88° to its shortest bond (to Tl)", "isotope": "33S", "quadrupole_coupling_size_MHz": 17.7, "highest_NQR_line_MHz": 9.34}, "S2": {"Vzz_1e21_V_per_m2": 9.48, "asymmetry": 0.02, "Vzz_axis": "towards a neighbouring Tl", "isotope": "33S", "quadrupole_coupling_size_MHz": 15.9, "highest_NQR_line_MHz": 7.96}, "S3": {"Vzz_1e21_V_per_m2": 11.2, "asymmetry": 0.24, "Vzz_axis": "towards a neighbouring Tl", "isotope": "33S", "quadrupole_coupling_size_MHz": 18.9, "highest_NQR_line_MHz": 9.52}}}, "structure": {"cell": {"a": 7.712, "b": 12.999, "c": 7.97, "beta": 103.59}, "sites": [["Tl", "4e", 0.0542, -0.001, 0.2842], ["Tl", "4e", 0.16, 0.2309, 0.034], ["Tl", "4e", 0.3783, 0.6854, 0.5893], ["Tl", "4e", 0.3846, 0.5579, 0.2064], ["S", "4e", 0.0559, 0.7502, 0.2674], ["S", "4e", 0.2674, 0.0448, 0.034], ["S", "4e", 0.409, 0.1421, 0.553]], "relaxed_in": "r²SCAN+rVV10", "starting_structure": "a measured one from the Crystallography Open Database"}, "ground_state": {"method": "r²SCAN+rVV10", "program": "dft", "energy_above_hull_meV_per_atom": 0, "magnetic_order": "none"}, "notes_on_the_results": {"notes": ["By Löwdin's projections, S1's p orbital along the axis of Vzz holds 1.69 electrons, and the two across it 1.44 each on average; S2's p orbital along the axis of Vzz holds 1.38 electrons, and the two across it 1.60 each on average; S3's p orbital along the axis of Vzz holds 1.36 electrons, and the two across it 1.61 each on average. These counts move charge from anions to cations, so they compare only between sites with like neighbours, and to about 0.03 electron. In our tests such counts followed large changes of a gradient, but not always those of about 10%.", "Where the asymmetry is near 1, Vzz's sign and axis say little."]}, "run_times": {"this_property": ["r²SCAN+rVV10 single point with electric field gradients (28 atoms, 63 k-points): 21 s on 16 vCPUs (AMD EPYC).", "r²SCAN+rVV10 single point (28 atoms, 63 k-points): 30 s on 16 vCPUs (AMD EPYC).", "Together these used 14 vCPU-minutes."]}}